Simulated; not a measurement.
{"formula": "Ba2Cu2TeSF2", "space_group": "P4mm", "property": "band gap", "method": {"name": "HSE06, without phonons or spin–orbit coupling, but for the values that name the coupling", "program": "dft", "known_error": "In our tests on 80 compounds of Cu or Ag, HSE06 missed the measured gap by 0.35 eV on average, and was usually too narrow."}, "notes": ["The change that spin–orbit coupling makes to the gap is from HSE06 made self-consistent with it."], "values": {"band_gap_eV": 2.31, "gap_type": "direct", "valence_top_at": "Γ", "conduction_bottom_at": "Γ", "least_direct_gap_eV": 2.31, "band_gap_with_spin_orbit_eV": 2.15, "least_direct_gap_with_spin_orbit_eV": 2.15}, "structure": {"cell": {"a": 4.242, "c": 9.36}, "sites": [["Ba", "1a", 0, 0, 0], ["Ba", "1b", 0.5, 0.5, 0.3331], ["Cu", "2c", 0.5, 0, 0.7016], ["Te", "1a", 0, 0, 0.5314], ["S", "1b", 0.5, 0.5, 0.8347], ["F", "2c", 0.5, 0, 0.1684]], "relaxed_in": "r²SCAN", "starting_structure": "a calculated one from the Open Quantum Materials Database"}, "ground_state": {"method": "r²SCAN", "program": "dft", "energy_above_hull_meV_per_atom": 20, "band_gap_eV": 1.55, "band_gap_with_spin_orbit_eV": 1.45, "magnetic_order": "none"}, "run_times": {"this_property": ["HSE06 single point with band energies (8 atoms, 64 k-points, bands at 1 k-point): 14 s on 16 vCPUs (AMD EPYC).", "HSE06 single point (8 atoms, 32 k-points): 12 s on 16 vCPUs (AMD EPYC).", "HSE06+SOC single point (8 atoms, 32 k-points): 57 s on 16 vCPUs (AMD EPYC).", "Together these used 22 vCPU-minutes."]}}